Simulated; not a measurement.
{"formula": "AgC4O2Br2", "space_group": "P2_1/c", "property": "refractive index and optical absorption", "method": {"name": "r²SCAN+rVV10 by independent particles, moved to HSE06's gap, without excitons, local fields, phonons or spin–orbit coupling", "program": "dft", "known_error": "In our tests on 54 crystals with direct gaps over 1.2 eV, it missed the refractive index measured below the gap by 3% on average, while Abbe numbers were about a quarter too high, and absorption near the edge was often only half the measured."}, "notes": ["Local fields would lower the index and the absorption most for light polarised perpendicular to its layers. In our tests on four layered semiconductors, that index less the one within the layers was 0.2 to 0.6 too high, so a large birefringence may be half the real one, and a small one many times too small or of the wrong sign.", "Coordinates of k are in the reciprocal axes of the conventional cell.", "The remaining notes are on the crystal's structure and ground state.", "r²SCAN+rVV10 puts Cu's and Ag's filled d levels too high, so such a compound's gap is typically 0.8 to 1.5 eV too narrow, and can close."], "structure": {"cell": {"a": 9.758, "b": 5.659, "c": 12.52, "beta": 122.03}, "sites": [["Ag", "4e", 0.0778, 0.216, 0.5061], ["C", "4e", 0.2442, 0.7344, -0.0001], ["C", "4e", 0.3408, 0.0314, 0.905], ["C", "4e", 0.378, 0.6322, 0.4998], ["C", "4e", 0.4606, 0.1656, 0.9055], ["O", "4e", 0.1545, 0.6451, 0.5239], ["O", "4e", 0.234, 0.5186, 0.9763], ["Br", "4e", 0.1234, 0.0562, 0.7711], ["Br", "4e", 0.4049, 0.1066, 0.2792]], "relaxed_in": "r²SCAN+rVV10", "starting_structure": "a calculated one from the Materials Cloud three-dimensional crystals database, as copied in the data set Massive Atomic Diversity"}, "values": {"refractive_index_at_long_wavelengths": 1.95, "electronic_permittivity": 3.81, "refractive_index_at_589_nm": 2.01, "refractive_index_at_589_nm_by_polarisation": {"at 10° from c": 1.94, "along b": 1.97, "nearly perpendicular to the bc plane": 2.11}, "birefringence_at_long_wavelengths": 0.157, "birefringence_at_589_nm": 0.178, "abbe_number": 22, "onset_of_direct_absorption_at_1_per_μm_eV": 4.14, "onset_above_band_gap_eV": 0.13, "onset_of_direct_absorption_at_10_per_μm_eV": 4.21, "direct_absorption_at_589_nm_per_μm": 0, "efficiency_of_an_ideal_solar_cell_0.5_μm_thick_by_direct_absorption_percent": 0.0}, "ground_state": {"method": "r²SCAN+rVV10", "program": "dft", "energy_above_hull_meV_per_atom": 336, "magnetic_order": "none"}, "notes_on_the_results": {"notes": ["Every transition is moved up by 1.07 eV, which makes the least direct gap 4.14 eV, as in HSE06. The band gap in HSE06 is 4.01 eV, and without phonons nothing is absorbed between the two.", "The transition across r²SCAN+rVV10's least direct gap, at a point near k = (0.11, 0.38, −0.07), is weak: its Kane energy 2|p|²/m is 0.09 eV, as a mean over polarisations. The first transition at that point whose mean Kane energy is 1 eV or more lies 2.40 eV higher. But absorption is strong just above that gap, so the transition across the least direct gap doesn't describe the edge.", "The polarisations' onsets lie close together: their spread, from where one reaches 1 per μm to where all do, is 0.07 eV.", "Up to 11 eV, the mean ε₂, smoothed by 0.1 eV, has peaks of 3.4 at 5.5 eV, 3.0 at 7.1 eV, 2.9 at 7.8 eV and 4.7 at 9.9 eV.", "The onsets share the error of HSE06's gap. In our tests on crystals other than halides to which it gave 4 to 6 eV, HSE06 missed 14 measured band gaps by 0.4 eV on average, nearly always too narrow, and 28 edges of absorption by as much, either way."]}, "run_times": {"this_property": ["HSE06 single point with band energies (36 atoms, 16 k-points, bands at 5 k-points): 39 s on 32 vCPUs (Intel Xeon).", "r²SCAN+rVV10 single point with independent-particle optics (36 atoms, 32 k-points, 16-point k-mesh for the optics, 241 bands, k·p interpolation between the k-points): 24 s on 16 vCPUs (AMD EPYC).", "r²SCAN+rVV10 single point with independent-particle optics (36 atoms, 32 k-points, 1 k-point for the optics, 60 empty bands): 16 s on 16 vCPUs (AMD EPYC).", "Together these used 31 vCPU-minutes."]}}